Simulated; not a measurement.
{"material": "amorphous Hf₂La₂O₇ on Si", "family": "amorphous insulators on silicon, germanium and other cubic channels", "design": {"channel": "Si", "host": "Hf", "guest": "La", "share": 0.5, "nitrogen": 0}, "what": "one cell of amorphous Hf₂La₂O₇", "formula": "Hf18La18O63", "method": "Quenched from the melt with the learned potential PET-MAD, which also gave the vibrations, and relaxed with its cell in r²SCAN (our DFT code). The gap with vibrations is from one snapshot, so its difference from the gap at rest is noisy. A gap is at Γ. It passes over one filled level for every 20 anions, and up to as many empty ones that are spread over fewer than ten atoms. The optical permittivity is from r²SCAN in VASP.", "check_against_measurements": {"summary": "This method failed its check, against internal photoemission from one group on 12 channels and photoemission from seven groups on silicon. Between channels, a change in the insulator's conduction edge over the channel's valence edge was 0.68 eV off (root mean square), where 0.5 was allowed and predicting no change gives 0.70. A change of insulator was 0.69 eV off for electrons, against 0.64, and 0.87 for holes, against 0.92. Without silica, both were about twice as far off as predicting no change. Against internal photoemission, the conduction edges of insulators other than silica lay 0.5 eV too low on silicon, on average, and 0.5 eV too high on germanium. Barriers for holes were 0.7 eV too high on average, and Al₂O₃'s and HfO₂'s on silicon 0.9 to 2.3 eV too high. Nine of the alloy channels weren't compared, SiGe among them. The channel's gap, which the barrier for electrons subtracts, is unchecked, as are the density, the permittivity and the bonds.", "properties": {}}, "caveats": ["By our own rule, a cell is partly crystallised if its cations' strongest Bragg peak is over half a perfect crystal's. Glassy ones have 0.15 to 0.4 of it, and some lie between.", "The hybrid's gaps of these glasses can miss those of real films by about 2 eV either way. Silica's is 9.9 eV against a measured 8.9 (Afanas'ev and Stesmans, 2000)."], "quench_ps": 14.4, "partly_crystallised": false, "density_g_cm3": 7.524, "optical_permittivity_zz": 4.188, "gap_ev": {"r2scan": 4.224, "hse06": 5.318, "dielectric_dependent_pbe0": 5.963, "dielectric_dependent_pbe0_with_vibrations": 5.901}, "cations": {"Hf": {"anions_around": 5.944, "median_bond_angstrom": 2.09}, "La": {"anions_around": 6.944, "median_bond_angstrom": 2.479}}, "largest_force_left_ev_angstrom": 0.029, "structure_from_learned_potential": {"lattice_angstrom": [[11.504, 0.0, 0.0], [0.0, 11.504, 0.0], [0.0, 0.0, 11.504]], "sites_fractional": [["Hf", 0.8514, 0.0319, 0.4571], ["O", 0.5623, 0.9127, 0.5816], ["O", 0.9967, 0.9769, 0.8663], ["La", 0.0258, 0.5944, 0.6529], ["Hf", 0.3334, 0.106, 0.4753], ["La", 0.7271, 0.8831, 0.6985], ["La", 0.0302, 0.8452, 0.253], ["Hf", 0.3531, 0.1269, 0.2181], ["O", 0.4987, 0.7809, 0.3901], ["O", 0.4312, 0.8973, 0.774], ["O", 0.9331, 0.5517, 0.8754], ["La", 0.6357, 0.2619, 0.7511], ["O", 0.7423, 0.0821, 0.7581], ["O", 0.2894, 0.9771, 0.5887], ["O", 0.6654, 0.4895, 0.7564], ["La", 0.7092, 0.5115, 0.5529], ["La", 0.9309, 0.1767, 0.1854], ["O", 0.045, 0.76, 0.0276], ["Hf", 0.5611, 0.5365, 0.0755], ["La", 0.0868, 0.9651, 0.6822], ["O", 0.2055, 0.1242, 0.3447], ["O", 0.9009, 0.9355, 0.5918], ["O", 0.2822, 0.9833, 0.1492], ["O", 0.2235, 0.4171, 0.3843], ["La", 0.3777, 0.8156, 0.2091], ["Hf", 0.1945, 0.6181, 0.3719], ["O", 0.0137, 0.9831, 0.1034], ["O", 0.5114, 0.1269, 0.1433], ["La", 0.6271, 0.2633, 0.3177], ["Hf", 0.7698, 0.6183, 0.8315], ["Hf", 0.1201, 0.2683, 0.4121], ["O", 0.3282, 0.6085, 0.2473], ["O", 0.2053, 0.7896, 0.3321], ["O", 0.06, 0.3122, 0.254], ["Hf", 0.6407, 0.0199, 0.0896], ["Hf", 0.7273, 0.7533, 0.2727], ["O", 0.8235, 0.3039, 0.3182], ["Hf", 0.8814, 0.1202, 0.8608], ["O", 0.5561, 0.4014, 0.4566], ["O", 0.8313, 0.6375, 0.6639], ["Hf", 0.9422, 0.2822, 0.6195], ["O", 0.2283, 0.2349, 0.5482], ["O", 0.6314, 0.9212, 0.2295], ["O", 0.8891, 0.6839, 0.2729], ["O", 0.0846, 0.5637, 0.2258], ["La", 0.3965, 0.3087, 0.9426], ["La", 0.9258, 0.477, 0.3346], ["O", 0.5254, 0.6014, 0.5915], ["O", 0.6877, 0.0896, 0.4324], ["O", 0.5775, 0.673, 0.1817], ["O", 0.9247, 0.0057, 0.3104], ["O", 0.8124, 0.8047, 0.1164], ["La", 0.1658, 0.0557, 0.9952], ["O", 0.4819, 0.1545, 0.8449], ["O", 0.146, 0.4611, 0.9669], ["La", 0.9247, 0.6083, 0.0818], ["Hf", 0.7375, 0.3482, 0.0375], ["O", 0.5897, 0.3563, 0.9452], ["O", 0.2725, 0.2207, 0.0929], ["O", 0.8168, 0.2887, 0.8775], ["O", 0.7779, 0.3188, 0.6094], ["O", 0.0447, 0.625, 0.4626], ["O", 0.8313, 0.7821, 0.8647], ["O", 0.7275, 0.5479, 0.9961], ["O", 0.0146, 0.2077, 0.9672], ["O", 0.9763, 0.163, 0.4845], ["La", 0.4968, 0.5796, 0.3626], ["O", 0.4457, 0.1642, 0.6016], ["Hf", 0.3898, 0.058, 0.7355], ["Hf", 0.5842, 0.9398, 0.4127], ["O", 0.331, 0.7806, 0.9996], ["Hf", 0.5003, 0.56, 0.7597], ["O", 0.6502, 0.4186, 0.1756], ["Hf", 0.4752, 0.7883, 0.8994], ["O", 0.4075, 0.2325, 0.3578], ["O", 0.7028, 0.6074, 0.3752], ["O", 0.4181, 0.4367, 0.0974], ["La", 0.2247, 0.4262, 0.1679], ["O", 0.2358, 0.0736, 0.8059], ["O", 0.4238, 0.4046, 0.7473], ["La", 0.3926, 0.78, 0.5891], ["O", 0.313, 0.605, 0.499], ["O", 0.9802, 0.1464, 0.7201], ["O", 0.7489, 0.8629, 0.4135], ["O", 0.4889, 0.6062, 0.935], ["O", 0.6161, 0.7225, 0.7938], ["O", 0.0107, 0.3903, 0.4995], ["O", 0.3646, 0.6773, 0.7676], ["Hf", 0.9086, 0.8785, 0.9906], ["O", 0.7319, 0.1921, 0.1167], ["O", 0.907, 0.3988, 0.0712], ["Hf", 0.0014, 0.381, 0.9109], ["O", 0.1194, 0.7578, 0.7354], ["O", 0.0213, 0.3892, 0.7366], ["La", 0.195, 0.6757, 0.9024], ["O", 0.4231, 0.0036, 0.3558], ["O", 0.5574, 0.9069, 0.993], ["La", 0.3678, 0.3845, 0.5405], ["O", 0.7958, 0.0189, 0.9886]]}, "structure_after_r2scan": {"lattice_angstrom": [[10.984, -0.337, 0.028], [-0.337, 11.3, 0.796], [0.028, 0.796, 12.019]], "sites_fractional": [["Hf", 0.8658, 0.0853, 0.4559], ["O", 0.5884, 0.8191, 0.5773], ["O", 0.9932, 0.9867, 0.8568], ["La", 0.0017, 0.622, 0.6158], ["Hf", 0.3779, 0.1051, 0.4864], ["La", 0.7218, 0.8877, 0.7069], ["La", 0.9814, 0.8341, 0.2941], ["Hf", 0.346, 0.1251, 0.219], ["O", 0.514, 0.7202, 0.3765], ["O", 0.5161, 0.9199, 0.7905], ["O", 0.9453, 0.5666, 0.8489], ["La", 0.6422, 0.307, 0.6687], ["O", 0.8149, 0.1877, 0.6853], ["O", 0.3085, 0.9873, 0.6295], ["O", 0.6415, 0.5034, 0.7517], ["La", 0.6495, 0.6185, 0.5472], ["La", 0.9874, 0.1702, 0.1503], ["O", 0.0329, 0.7733, 0.0065], ["Hf", 0.5664, 0.505, 0.0779], ["La", 0.0934, 0.0193, 0.6665], ["O", 0.2358, 0.121, 0.3642], ["O", 0.8935, 0.9661, 0.5934], ["O", 0.2808, 0.9759, 0.17], ["O", 0.2652, 0.4199, 0.388], ["La", 0.3808, 0.7982, 0.2156], ["Hf", 0.1611, 0.5932, 0.3667], ["O", 0.0002, 0.9728, 0.1028], ["O", 0.5062, 0.1195, 0.1264], ["La", 0.6515, 0.2109, 0.279], ["Hf", 0.7668, 0.6184, 0.8259], ["Hf", 0.1514, 0.2682, 0.4134], ["O", 0.3069, 0.6034, 0.2471], ["O", 0.1809, 0.7707, 0.3194], ["O", 0.0906, 0.2938, 0.2572], ["Hf", 0.6414, 0.9997, 0.0825], ["Hf", 0.6913, 0.7311, 0.2551], ["O", 0.8195, 0.2565, 0.3938], ["Hf", 0.9018, 0.1469, 0.8415], ["O", 0.514, 0.418, 0.5335], ["O", 0.8074, 0.6956, 0.6659], ["Hf", 0.9609, 0.3129, 0.6133], ["O", 0.2654, 0.2217, 0.5514], ["O", 0.5918, 0.9125, 0.239], ["O", 0.8553, 0.6741, 0.2197], ["O", 0.0595, 0.5348, 0.237], ["La", 0.4011, 0.2526, 0.9402], ["La", 0.8691, 0.4703, 0.3613], ["O", 0.4437, 0.6019, 0.6307], ["O", 0.6864, 0.0455, 0.4301], ["O", 0.5654, 0.6443, 0.1661], ["O", 0.9412, 0.0338, 0.3261], ["O", 0.7637, 0.865, 0.1178], ["La", 0.1822, 0.9719, 0.999], ["O", 0.5317, 0.1841, 0.8153], ["O", 0.1467, 0.4909, 0.9634], ["La", 0.9336, 0.5865, 0.0782], ["Hf", 0.751, 0.3359, 0.0172], ["O", 0.5749, 0.3633, 0.9788], ["O", 0.2601, 0.224, 0.1031], ["O", 0.8299, 0.3145, 0.8661], ["O", 0.8289, 0.4345, 0.5765], ["O", 0.9883, 0.6429, 0.4236], ["O", 0.8169, 0.7789, 0.8808], ["O", 0.7393, 0.5337, 0.9877], ["O", 0.0284, 0.2162, 0.9464], ["O", 0.017, 0.1744, 0.5164], ["La", 0.4747, 0.4964, 0.3428], ["O", 0.5086, 0.1436, 0.5984], ["Hf", 0.4294, 0.0619, 0.7444], ["Hf", 0.5922, 0.8919, 0.416], ["O", 0.2955, 0.8037, 0.9779], ["Hf", 0.4744, 0.5616, 0.7932], ["O", 0.7041, 0.3981, 0.1746], ["Hf", 0.464, 0.7823, 0.9121], ["O", 0.4591, 0.1974, 0.3436], ["O", 0.687, 0.5636, 0.3661], ["O", 0.44, 0.4092, 0.1741], ["La", 0.2269, 0.4395, 0.1515], ["O", 0.2937, 0.0858, 0.8493], ["O", 0.3698, 0.41, 0.7959], ["La", 0.3354, 0.7768, 0.5875], ["O", 0.216, 0.6048, 0.5301], ["O", 0.0419, 0.1938, 0.7299], ["O", 0.7553, 0.8056, 0.3889], ["O", 0.4517, 0.59, 0.9665], ["O", 0.6036, 0.7061, 0.8235], ["O", 0.0541, 0.4042, 0.4786], ["O", 0.356, 0.7086, 0.7886], ["Hf", 0.888, 0.8868, 0.9859], ["O", 0.7574, 0.1692, 0.1076], ["O", 0.93, 0.3815, 0.0521], ["Hf", 0.0167, 0.3974, 0.8885], ["O", 0.1268, 0.7788, 0.6823], ["O", 0.0537, 0.4256, 0.7155], ["La", 0.1578, 0.6946, 0.8688], ["O", 0.4177, 0.9459, 0.4287], ["O", 0.5223, 0.8901, 0.0237], ["La", 0.3064, 0.422, 0.6043], ["O", 0.7726, 0.0281, 0.9351]]}, "run_times": ["r²SCAN and HSE06 on the channel's crystal in our DFT code (8 atoms): 26 s on 16 vCPUs (Intel Xeon).", "melt, quench and vibrations of the glass with PET-MAD, 6 runs (99 atoms): 818 to 2,254 s each on 4 vCPUs (AMD EPYC, Intel Xeon).", "r²SCAN relaxation of the glass in our DFT code, 6 runs (99 atoms): 129 to 934 s each on 16 vCPUs (AMD EPYC, Intel Xeon).", "levels of the glass in our DFT code, once with HSE06 and twice with dielectric-dependent PBE0, 6 runs (99 atoms): 466 to 1,230 s each on 16 vCPUs (AMD EPYC, Intel Xeon).", "melt and quench of the insulator on the channel with PET-MAD, 10 runs (214 atoms): 467 to 1,202 s each on 16 vCPUs (AMD EPYC, Intel Xeon).", "r²SCAN relaxation of the stack in our DFT code, 10 runs (214 atoms): 199 to 460 s each on 16 vCPUs (AMD EPYC, Intel Xeon)."]}